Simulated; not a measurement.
{"formula": "C5H6F6O2", "space_group": "P1", "property": "orbital make-up of the electronic states", "method": {"name": "r²SCAN+rVV10, with Löwdin's projections of the states", "program": "our DFT code", "known_error": "In our tests on 61 crystals, our DFT code and VASP agreed within 0.05 eV on a centre and 1 point on a share nine times in ten, but another choice of orbitals often changes a share by 10 to 60% of itself, and typically moves a centre by 0.1 eV, or by 0.3 for an early metal's d and 0.7 for a metal's p."}, "notes": ["Our DFT code projects the states on free atoms' orbitals, made orthogonal by Löwdin's method, and our own script averages over energy, so counts and shares are approximate.", "A shell's centre is the mean energy of the middle 80% of its filled states, over all its element's atoms, and its marks are the means around their 10% and 90% points. Its count includes its share of the bonds, so a formally empty shell has one too.", "Energies are from the valence-band top, and states are counted down to −12 eV. A shell may have gaps between its marks, so its centre is a mean and needn't be a level. Weight in a distant band can pull a mark far out, and the centre too.", "The shares of the highest filled and the lowest empty state are means over any states that are degenerate with them. Those within 0.3 eV can differ, since a flatter band nearby can outweigh that state.", "The rest of the states lies in shells that aren't named, such as most elements' outer s, or in no orbital, as between the atoms.", "The remaining notes are on the crystal's structure and ground state.", "In a crystal of molecules, the gap in r²SCAN+rVV10 was typically 35 to 45% narrower than by G₀W₀ in our tests."], "caution": "Some of these results are doubtful; see the notes after them.", "values": {"filled_shells": {"C 2p": {"electrons_per_atom": 2.2, "centre_eV": -5.78, "lower_mark_eV": -9.3, "upper_mark_eV": -1.6}, "H 1s": {"electrons_per_atom": 0.6, "centre_eV": -5.25, "lower_mark_eV": -10.4, "upper_mark_eV": -1.4}, "O 2p": {"electrons_per_atom": 4.8, "centre_eV": -3.13, "lower_mark_eV": -7.8, "upper_mark_eV": -0.2}, "F 2p": {"electrons_per_atom": 5.3, "centre_eV": -4.92, "lower_mark_eV": -8.6, "upper_mark_eV": -2.8}}, "shares_within_0.3_eV_of_the_valence_band_top_percent": {"O 2p": 60, "C 2p": 22, "F 2p": 12, "H 1s": 4, "the rest": 2}, "shares_within_0.3_eV_of_the_conduction_band_bottom_percent": {"C 2p": 45, "H 1s": 17, "F 2p": 9, "O 2p": 3, "the rest": 26}, "shares_of_the_highest_filled_state_percent": {"O 2p": 54, "C 2p": 26, "F 2p": 16, "H 1s": 2, "the rest": 3}, "shares_of_the_lowest_empty_state_percent": {"C 2p": 42, "H 1s": 24, "F 2p": 7, "O 2p": 2, "the rest": 25}}, "structure": {"cell": {"a": 4.724, "b": 5.581, "c": 13.094, "alpha": 84.44, "beta": 88.03, "gamma": 87.24}, "sites": [["C", "1a", 0, 0, 0], ["C", "1a", 0.052, 0.9573, 0.1163], ["C", "1a", 0.2053, 0.7174, 0.1474], ["C", "1a", 0.2722, 0.7271, 0.6497], ["C", "1a", 0.4075, 0.9656, 0.6179], ["C", "1a", 0.4795, 0.0036, 0.5016], ["C", "1a", 0.568, 0.2564, 0.4573], ["C", "1a", 0.6892, 0.2613, 0.348], ["C", "1a", 0.7849, 0.2691, 0.8503], ["C", "1a", 0.9029, 0.2576, 0.9574], ["H", "1a", 0.0664, 0.6246, 0.2867], ["H", "1a", 0.0814, 0.5742, 0.123], ["H", "1a", 0.075, 0.721, 0.6095], ["H", "1a", 0.3869, 0.6399, 0.79], ["H", "1a", 0.4131, 0.712, 0.1088], ["H", "1a", 0.4181, 0.5824, 0.6273], ["H", "1a", 0.5373, 0.1813, 0.3015], ["H", "1a", 0.5614, 0.5845, 0.2924], ["H", "1a", 0.5913, 0.1701, 0.8541], ["H", "1a", 0.8869, 0.1528, 0.3478], ["H", "1a", 0.8981, 0.591, 0.795], ["H", "1a", 0.941, 0.1813, 0.8007], ["O", "1a", 0.2134, 0.7065, 0.7564], ["O", "1a", 0.2398, 0.6932, 0.2546], ["O", "1a", 0.7441, 0.4991, 0.3096], ["O", "1a", 0.7198, 0.5098, 0.8133], ["F", "1a", 0.1321, 0.3985, 0.9548], ["F", "1a", 0.1985, 0.143, 0.1448], ["F", "1a", 0.2362, 0.154, 0.6446], ["F", "1a", 0.2433, 0.9393, 0.9488], ["F", "1a", 0.2498, 0.9497, 0.4504], ["F", "1a", 0.3341, 0.4096, 0.4586], ["F", "1a", 0.6525, 0.974, 0.6695], ["F", "1a", 0.6932, 0.8425, 0.4812], ["F", "1a", 0.7086, 0.3464, 0.0246], ["F", "1a", 0.7572, 0.335, 0.5211], ["F", "1a", 0.801, 0.8469, 0.9785], ["F", "1a", 0.7949, 0.9657, 0.1669]], "relaxed_in": "r²SCAN+rVV10", "starting_structure": "a measured one from the Crystallography Open Database"}, "ground_state": {"method": "r²SCAN+rVV10", "program": "our DFT code", "energy_above_hull_meV_per_atom": 245, "magnetic_order": "none"}, "notes_on_the_results": {"notes": ["What a shell has below the lowest energy that is counted, as in the 2s bands of N, O and F, is left out, so its count can be short. That limit may run through a band here, so the marks and centres of H 1s may depend on it.", "The remaining notes are on the crystal's structure and ground state.", "Its volume ends 7% smaller than in the measured structure from which it began. The calculation leaves out thermal and zero-point expansion."]}, "run_times": {"this_property": ["Our DFT code, r²SCAN+rVV10 single point with density of states (38 atoms, 90 k-points, 600-point k-mesh for the density of states): 4.2 min on 16 vCPUs (AMD EPYC)."]}}